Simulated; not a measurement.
{"formula": "NbO2", "space_group": "P4_2/mnm", "property": "barrier to an atom's migration", "of": {"atom": "O", "mechanism": "interstitial", "path": "the easiest"}, "method": {"name": "a search for hops in the learned potential PET-MAD, which gave no path to be calculated in r²SCAN", "program": "UPET 0.3.1 and ASE 3.30", "known_error": "For self-interstitials in our tests, plain r²SCAN was within 0.06 eV of the measured barrier in four pure metals, and 0.8 eV above it in platinum."}, "notes": ["Within one search, any second potential only recalculates the energies, with no atom moved, and its figures aren't given here.", "The remaining notes are on the crystal's structure and ground state.", "A real form can lie above another if it is made at high pressure or temperature. DFT can also misrank two forms, as r²SCAN puts rutile above anatase, and hcp Co above bcc."], "structure": {"cell": {"a": 4.94, "c": 2.895}, "sites": [["Nb", "2a", 0, 0, 0], ["O", "4f", 0.2873, 0.2873, 0]], "relaxed_in": "r²SCAN", "starting_structure": "a calculated one from the Materials Project"}, "values": {"barrier_eV": null}, "ground_state": {"method": "r²SCAN", "program": "dft", "energy_above_hull_meV_per_atom": 51, "magnetic_order": "none"}, "notes_on_the_results": {"notes": ["No barrier is given, since the perfect crystal is unstable in the learned potential PET-MAD: relaxed from small random shifts, its atoms end up to 0.2 Å from their sites, and its energy falls by 14 meV per atom, which is too far for the search to follow hops between those sites. That rests on structures that the potential relaxed and DFT didn't.", "The remaining notes are on the crystal's structure and ground state.", "The crystal lies 51 meV per atom above another structure of this formula, one from the Materials Project in space group I4_1/a."]}, "run_times": {"this_property": ["The learned potential PET-MAD, relaxations and nudged elastic bands for an interstitial's hops, unfinished (49 atoms): 24 s on 16 vCPUs (AMD EPYC)."]}}